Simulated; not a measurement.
{"formula": "MnIn2SnO6", "space_group": "R3", "property": "surface energy and band edges", "of": {"face": "(0 1 -1 2)", "terminations": ["2 O, with Mn at 0.29 Å beneath it as cut", "O, with O at 0.14 Å and 2 In at 0.41 Å beneath it as cut"]}, "method": {"name": "r²SCAN+U (U = 1.7 eV on Mn) on a slab", "program": "dft"}, "notes": ["The cut breaks 6.4 In–O (2.12 to 2.13 Å), 3.2 Mn–O (2.12 Å) and 3.2 Sn–O (2.05 Å) bonds per nm², for the two new faces together.", "The slab's two sides differ, so its energy and stress are their means, and any pair of numbers is in the order of the terminations.", "With a U, the d or f electrons at a face may have several states, and no other was sought.", "The slab is bare and stoichiometric. A learned potential (PET-OMat) chose its cut.", "The values leave out spin–orbit coupling.", "The remaining notes are on the crystal's structure and ground state.", "In our tests on oxides of divalent Mn or Ni, the gap in r²SCAN with a U was mostly too narrow, by up to 1.8 eV.", "r²SCAN+U can choose the wrong magnetic order, or give one to a crystal that really has none."], "caution": "Some of these results are doubtful; see the notes after them.", "structure": {"cell": {"a": 5.446, "c": 14.479}, "sites": [["Mn", "3a", 0, 0, 0], ["In", "3a", 0, 0, 0.2171], ["In", "3a", 0, 0, 0.7208], ["Sn", "3a", 0, 0, 0.5107], ["O", "9b", 0.0007, 0.7104, 0.6086], ["O", "9b", 0.0175, 0.3163, 0.1126]], "relaxed_in": "r²SCAN+U (U = 1.7 eV on Mn)", "starting_structure": "a calculated one from the Alexandria database", "slab": {"atoms": 60, "thickness_A": 23.7, "surface_cell": {"a": 5.45, "b": 5.76, "gamma": 90.0}}}, "values": {"mean_surface_energy_J_per_m2": null, "ionisation_energy_eV": null, "electron_affinity_eV": null}, "ground_state": {"method": "r²SCAN+U", "program": "dft", "energy_above_hull_meV_per_atom": 17, "magnetic_order": "antiferromagnetic"}, "notes_on_the_results": {"notes": ["As cut, the slab has an electric field inside, from a polar cut or from charge that passes between its sides, and it wasn't relaxed. Another termination of this face needn't have one. Such a field tilts a slab's levels, and makes its energy depend on its thickness. So its figures are unreliable, and none is given as a value."], "on_the_method": {"known_error": "None applies, since it gives no value."}}, "run_times": {"this_property": ["The learned potential PET-OMat, first guess at the structure, which DFT may not use (20 atoms): 6 s on 4 vCPUs (AMD EPYC).", "The learned potential PET-OMat, screening and relaxations of candidate slabs, 6 runs: from 52 s (at most 96 atoms, 1 face) to 9.5 min (at most 200 atoms, 6 faces) on 16 vCPUs, summing to 19 min.", "r²SCAN+U single point, 28 runs (spin-polarised): from 16 s (20 atoms, 126 k-points) to 21 min (100 atoms, 60 k-points, cell with vacuum) on 16 vCPUs, summing to 1.8 h.", "r²SCAN+U relaxation in a fixed cell, 5 runs (spin-polarised, cell with vacuum): from 53 s (40 atoms, 12 k-points, 5 steps) to 7.0 min (100 atoms, 28 k-points, 9 steps) on 16 vCPUs (AMD EPYC), summing to 15 min.", "HSE06 single point with band energies (20 atoms, 36 k-points, bands at 3 k-points, spin-polarised): 91 s on 16 vCPUs (AMD EPYC).", "r²SCAN+U single point with band energies, 3 runs (spin-polarised): from 9 s (20 atoms, 36 k-points, bands at 1 k-point) to 2.5 min (60 atoms, 20 k-points, bands at 29 k-points, cell with vacuum) on 16 vCPUs (AMD EPYC), summing to 3.0 min.", "HSE06 single point, 2 runs (spin-polarised, cell with vacuum): 2.5 min (40 atoms, 9 k-points) and 12 min (60 atoms, 12 k-points) on 16 vCPUs (AMD EPYC).", "Together these used 43 vCPU-hours.", "These runs were for 6 cuts of its faces together."]}}